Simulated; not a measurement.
{"formula": "FeCo5Al4", "space_group": "P4/mmm", "property": "electric field gradients and quadrupole couplings", "method": {"name": "r²SCAN", "program": "dft", "known_error": "In our tests on 74 crystals, none a known magnet or with a U, 83 quadrupole couplings lay typically 10% from the measured ones, but small ones can be far off, and in four salts with nearly degenerate d orbitals Fe's Mössbauer splittings were mostly 1.6 to 3 times too large."}, "notes": ["The gradients are for atoms at rest. Vzz is the tensor's principal value of largest size. A coupling is the size of eQVzz/h, for the isotope's tabulated quadrupole moment Q (Stone, IAEA, INDC(NDS)-0833, 2021). A site's number counts its element's sites in the structure's order.", "The gradients are those of the magnetic state, whose order, uneven filling of the orbitals or slight distortion can give a site a gradient or an asymmetry that the structure's symmetry forbids. Where it makes a site's atoms differ, the largest is given. An NQR line leaves out the hyperfine field of that order, which would split it.", "The remaining notes are on the crystal's structure and ground state.", "r²SCAN puts the magnetic metals Cr, Fe and Co too low in energy beside many of their compounds, so one that has been made can seem unstable, most of all where that element is among its competing phases.", "r²SCAN can give a metal moments that are too large, or that the real one lacks, and can choose the wrong order."], "caution": "Some of these results are doubtful; see the notes after them.", "structure": {"cell": {"a": 2.829, "c": 14.227}, "sites": [["Fe", "1a", 0, 0, 0], ["Co", "1d", 0.5, 0.5, 0.5], ["Co", "2h", 0.5, 0.5, 0.0969], ["Co", "2h", 0.5, 0.5, 0.301], ["Al", "2g", 0, 0, 0.1998], ["Al", "2g", 0, 0, 0.4007]], "relaxed_in": "r²SCAN", "starting_structure": "a calculated one from the Alexandria database"}, "values": {"sites": {"Fe": {"Vzz_1e21_V_per_m2": 0.72, "asymmetry": 0.0}, "Co1": {"Vzz_1e21_V_per_m2": -0.19, "asymmetry": 0.0, "isotope": "59Co", "quadrupole_coupling_size_MHz": 1.93, "highest_NQR_line_MHz": 0.413}, "Co2": {"Vzz_1e21_V_per_m2": 0.01}, "Co3": {"Vzz_1e21_V_per_m2": -1.31, "asymmetry": 0.0, "isotope": "59Co", "quadrupole_coupling_size_MHz": 13.3, "highest_NQR_line_MHz": 2.86}, "Al1": {"Vzz_1e21_V_per_m2": -0.2, "asymmetry": 0.0, "Vzz_axis": "along c", "isotope": "27Al", "quadrupole_coupling_size_MHz": 0.711, "highest_NQR_line_MHz": 0.213}, "Al2": {"Vzz_1e21_V_per_m2": 0.07, "asymmetry": 0.0, "Vzz_axis": "along c", "isotope": "27Al", "quadrupole_coupling_size_MHz": 0.234, "highest_NQR_line_MHz": 0.07}}}, "ground_state": {"method": "r²SCAN", "program": "dft", "energy_above_hull_meV_per_atom": 16, "magnetic_order": "ferromagnetic"}, "notes_on_the_results": {"notes": ["By Löwdin's projections, Al1's p orbital along the axis of Vzz holds 0.90 electrons, and the two across it 0.82 each on average; Al2's p orbital along the axis of Vzz holds 0.80 electrons, and the two across it 0.80 each on average. These counts move charge from anions to cations, so they compare only between sites with like neighbours, and to about 0.03 electron. In our tests an imbalance of under 0.2 electron followed the gradient poorly.", "At Fe, Co1, Co2 and Co3, a coarser mesh of k-points may change the gradient by up to a quarter, or by 0.04 × 10²¹ V/m² where it is small.", "At Co2 the asymmetry comes out as 0.00, and 59Co's coupling and highest NQR line as 0.088 and 0.019 MHz. Only Vzz is given as a value, and it shows only that the gradient is near zero, since in a metal so small a one may be mostly the k-mesh's noise."]}, "run_times": {"this_property": ["r²SCAN single point with electric field gradients, 2 runs (10 atoms, spin-polarised): 32 s (1,536 k-points) and 71 s (3,200 k-points) on 16 vCPUs (AMD EPYC).", "r²SCAN single point (10 atoms, 864 k-points, spin-polarised): 16 s on 16 vCPUs (AMD EPYC).", "Together these used 32 vCPU-minutes."]}}